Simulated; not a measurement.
{"material": "amorphous SiO₂/largely crystalline HfO₂ with an oxide layer of Tm", "family": "dipole layers between amorphous silica and largely crystalline hafnia", "design": {"dopant": "Tm", "codopant": null, "share": 50}, "added_cations_1e14_per_cm2": {"Tm": 7.26}, "method": "Learned potentials made this structure. NEP89 quenched the two films, and PET-MAD relaxed them, and then, with every mass set to 25 u, melted the middle of the stack at 5000 K, held it at 3200 K for 4.5 ps, cooled it to 1400 K in 9 ps and then to 100 K, and relaxed it. r²SCAN in our DFT code at 500 eV (PAW, Γ point, dipole correction) then relaxed it for up to 12 steps, towards 0.12 eV/Å. Atoms tagged 0 stayed where the potentials put them, and those tagged 2 moved as one body. The undoped stacks' and crystalline oxides' values were calculated beforehand in our DFT code, with the same PAW files. A threshold shift is the vacuum step of a blank, which is the same stack with a layer of HfO₂, less this stack's. The learned potential is poor for open 4f shells, so it melted Lu in place of Tm, and only the DFT relaxation tells the two apart. There Tm is trivalent, with its 4f electrons held in the core, so their levels are left out of the gap.", "check_against_measurements": "This method missed its check: for six elements, differences between mean shifts were 0.32 V off, where 0.25 was allowed and predicting no change gives 0.44. That supports a large change's direction, and not its size. The other quantities are unchecked. No measured shift was compared for Tm.", "limits": "There is no silicon channel, gate metal or fixed charge, and the layer was put at the interface by hand. The potentials have no explicit long-range electrostatics. PET-MAD's energies favour large dipoles more than r²SCAN's do, so it probably exaggerates differences between layers. The slab's free faces can set its gap. The melt's height is fixed by an assumed volume for each oxide, which the added thickness mostly repeats.", "note": "This is one small glass. Its step scatters from glass to glass by 0.6 to 1.2 V, depending on the layer, so only the mean of many is a prediction. A state's shares are as our DFT code divides it among the atoms, and another division would give other shares.", "caution": "Some of these results are doubtful; see the notes after them.", "zero_of_the_shifts": "The blank only adds HfO₂ to HfO₂, which should shift nothing, yet its vacuum step lies 0.26 ± 0.05 V from that of the stack with no layer, for an unknown cause. So the zero of these shifts is unsure by about that much, and those from the blank were mostly more negative than the measured ones.", "threshold_shift_of_all_cells_V": {"mean": -0.266, "standard_error": 0.083, "cells": 126, "mean_from_the_stack_with_no_layer": -0.01}, "r2SCAN": {"vacuum_step_hafnia_less_silica_eV": -0.365, "slab_gap_eV": 4.246, "highest_filled_state_shares": {"O": 0.95, "Si": 0.0, "Hf": 0.05, "Tm": 0.0}, "lowest_empty_state_shares": {"O": 0.58, "Si": 0.03, "Hf": 0.25, "Tm": 0.15}, "threshold_shift_V": -0.409, "largest_force_left_eV_per_angstrom": 0.099, "dopants": {"Tm": {"effective_coordination_number": 5.05, "oxygen_bond_angstrom": 2.197, "share_of_its_oxygens_on_Si": 0.36, "share_of_its_oxygens_on_Hf": 0.61}}, "Si_O_Si_bridges": 43, "oxygens_on_one_Si": 10, "O_O_bonds": 0}, "structure_from_the_learned_potentials": {"cell_angstrom": [10.5, 10.5, 29.0], "elements": "O O O O O O Si O O O O Si O Si O O O O O O Si Si O O O Si O O Si Si O O Si O O O Si Si O O O Si O Si O Si O O O O O Si Si Si O O Si Si O Si O Si O Si O O O Si O O O Si O O O Hf O O O Hf Hf Hf O O O Hf Hf O O O O O O O O O O O Hf O O Hf O Hf O Hf O O Hf Hf O O Hf O O Hf Hf Hf O O O O O Hf Hf Hf O O O O O O Hf O O O Hf Hf O O Hf Hf O O O O O Tm Tm Tm O O O O O Tm Tm O O O Tm Tm O Tm", "tags": "10001101011011010100010001101011110100110100101110011000110110110010001012112222121121221212222111111221211221212112211222212111121221121112221211111111111111111111", "positions_angstrom": [[0.438, 5.251, 13.152], [0.661, 9.747, 8.152], [6.392, 0.08, 5.887], [7.056, 6.276, 7.777], [9.346, 0.223, 10.853], [6.681, 4.418, 9.792], [3.548, 4.322, 8.398], [8.569, 7.514, 12.623], [1.014, 5.761, 5.529], [1.18, 9.639, 10.778], [5.542, 8.514, 12.95], [2.032, 4.522, 5.828], [10.352, 0.927, 15.26], [6.399, 9.843, 9.852], [0.21, 8.219, 6.034], [8.818, 2.294, 9.469], [8.786, 9.761, 6.876], [3.584, 5.403, 9.605], [6.623, 9.384, 8.301], [3.448, 2.837, 9.046], [7.683, 5.137, 8.707], [4.408, 8.848, 11.837], [4.848, 4.446, 7.429], [6.923, 8.059, 5.951], [3.56, 4.6, 5.176], [10.14, 6.502, 9.496], [3.737, 7.445, 11.338], [0.083, 6.417, 7.94], [1.494, 10.433, 9.368], [8.781, 2.547, 7.901], [7.367, 9.146, 10.981], [2.689, 5.214, 12.152], [10.345, 9.885, 14.815], [3.414, 9.732, 12.813], [0.452, 0.403, 5.773], [3.047, 2.226, 11.671], [10.4, 6.648, 6.33], [6.131, 1.59, 6.454], [0.82, 6.179, 10.555], [6.947, 6.698, 10.763], [1.228, 3.154, 5.379], [1.12, 5.095, 11.729], [7.602, 1.926, 7.013], [0.953, 1.858, 6.34], [9.389, 7.862, 10.02], [5.069, 4.354, 5.822], [8.938, 5.468, 9.729], [4.933, 9.571, 10.482], [5.123, 5.161, 11.768], [2.431, 1.623, 6.949], [10.278, 2.245, 7.394], [1.528, 2.215, 11.13], [8.223, 1.404, 10.658], [3.51, 1.493, 8.141], [5.62, 2.829, 5.502], [5.017, 1.381, 7.608], [8.145, 7.736, 11.08], [6.656, 5.167, 11.266], [8.871, 6.285, 5.844], [3.811, 5.845, 11.15], [1.113, 1.482, 9.745], [7.275, 6.494, 6.185], [8.009, 2.08, 12.049], [0.1, 10.398, 11.792], [2.263, 4.556, 7.44], [8.531, 4.134, 7.769], [6.82, 0.878, 10.003], [10.399, 9.663, 6.706], [6.222, 5.468, 5.43], [3.064, 0.186, 8.951], [10.049, 9.73, 13.167], [7.186, 9.444, 6.766], [7.398, 6.529, 20.197], [3.993, 10.23, 23.812], [5.276, 6.215, 18.037], [9.31, 6.589, 19.595], [9.229, 2.583, 21.81], [7.489, 7.79, 23.766], [7.495, 10.232, 23.814], [5.74, 3.831, 23.394], [5.82, 2.06, 19.532], [7.492, 1.172, 22.289], [2.181, 6.636, 18.035], [4.137, 10.079, 15.869], [3.99, 2.537, 23.761], [7.949, 7.688, 16.676], [3.995, 6.417, 22.288], [9.242, 0.053, 22.0], [8.789, 3.884, 14.977], [3.99, 4.98, 23.82], [0.646, 6.76, 20.252], [2.235, 2.577, 21.809], [0.495, 4.977, 23.824], [9.237, 7.831, 21.809], [5.744, 0.054, 21.997], [0.935, 4.198, 16.191], [6.245, 3.156, 15.797], [2.356, 2.409, 14.759], [2.327, 7.873, 19.638], [7.645, 1.393, 20.164], [9.872, 2.568, 17.569], [5.745, 9.082, 23.387], [5.738, 2.58, 21.806], [3.432, 5.163, 18.458], [7.49, 4.982, 23.824], [9.105, 2.691, 19.475], [3.928, 4.519, 16.58], [0.485, 2.535, 23.765], [9.239, 3.832, 23.399], [5.714, 7.527, 19.475], [5.744, 5.301, 22.004], [5.494, 0.957, 17.943], [7.492, 6.42, 22.294], [3.869, 6.432, 20.148], [0.837, 3.654, 11.067], [2.246, 9.079, 23.387], [0.496, 6.414, 22.292], [9.441, 4.542, 16.722], [9.474, 4.709, 18.976], [2.251, 7.826, 21.802], [7.485, 2.538, 23.767], [3.999, 7.788, 23.76], [9.243, 5.304, 22.012], [2.147, 2.259, 19.689], [3.992, 1.168, 22.287], [3.273, 1.247, 13.371], [7.293, 3.253, 18.505], [1.244, 9.235, 15.203], [2.794, 6.862, 15.208], [0.5, 7.785, 23.759], [4.173, 8.866, 19.387], [2.244, 5.299, 22.002], [9.243, 9.083, 23.392], [1.764, 9.157, 18.246], [6.926, 8.424, 18.171], [0.493, 10.226, 23.818], [6.046, 4.387, 17.305], [0.998, 2.139, 16.303], [4.835, 3.7, 18.944], [2.24, 0.051, 21.998], [0.491, 1.167, 22.291], [2.241, 3.83, 23.394], [2.228, 1.527, 17.755], [5.745, 7.829, 21.802], [9.073, 9.011, 15.414], [0.88, 1.242, 12.319], [7.505, 4.708, 12.553], [9.052, 5.696, 13.771], [1.02, 7.658, 16.562], [5.718, 1.083, 15.809], [7.314, 0.621, 14.57], [6.517, 8.042, 15.281], [7.642, 5.649, 16.94], [3.91, 1.281, 20.11], [5.031, 1.79, 13.8], [3.596, 10.328, 17.949], [7.279, 2.724, 13.847], [9.627, 7.602, 17.977], [9.805, 6.353, 15.714], [1.966, 4.067, 19.205], [2.582, 4.777, 14.965], [7.495, 9.214, 13.726], [0.326, 1.604, 20.098], [4.299, 8.311, 14.789]]}, "structure_after_r2SCAN": {"cell_angstrom": [10.5, 10.5, 29.0], "elements": "O O O O O O Si O O O O Si O Si O O O O O O Si Si O O O Si O O Si Si O O Si O O O Si Si O O O Si O Si O Si O O O O O Si Si Si O O Si Si O Si O Si O Si O O O Si O O O Si O O O Hf O O O Hf Hf Hf O O O Hf Hf O O O O O O O O O O O Hf O O Hf O Hf O Hf O O Hf Hf O O Hf O O Hf Hf Hf O O O O O Hf Hf Hf O O O O O O Hf O O O Hf Hf O O Hf Hf O O O O O Tm Tm Tm O O O O O Tm Tm O O O Tm Tm O Tm", "tags": "10001101011011010100010001101011110100110100101110011000110110110010001012112222121121221212222111111221211221212112211222212111121221121112221211111111111111111111", "positions_angstrom": [[0.391, 5.175, 13.091], [0.661, 9.747, 8.152], [6.392, 0.08, 5.887], [7.056, 6.276, 7.777], [9.302, 0.183, 10.644], [6.631, 4.426, 9.746], [3.548, 4.322, 8.398], [8.51, 7.512, 12.519], [1.014, 5.761, 5.529], [1.141, 9.665, 10.75], [5.407, 8.507, 12.824], [2.032, 4.522, 5.828], [10.061, 1.075, 15.047], [6.349, 9.881, 9.825], [0.21, 8.219, 6.034], [8.786, 2.34, 9.468], [8.786, 9.761, 6.876], [3.541, 5.436, 9.561], [6.623, 9.384, 8.301], [3.448, 2.837, 9.046], [7.683, 5.137, 8.707], [4.284, 8.892, 11.731], [4.848, 4.446, 7.429], [6.923, 8.059, 5.951], [3.56, 4.6, 5.176], [10.094, 6.537, 9.473], [3.593, 7.511, 11.202], [0.083, 6.417, 7.94], [1.488, 10.449, 9.35], [8.781, 2.547, 7.901], [7.301, 9.183, 10.974], [2.631, 5.263, 12.097], [10.152, 10.02, 14.669], [3.292, 9.776, 12.685], [0.452, 0.403, 5.773], [2.942, 2.248, 11.632], [10.4, 6.648, 6.33], [6.131, 1.59, 6.454], [0.756, 6.273, 10.563], [6.887, 6.729, 10.647], [1.228, 3.154, 5.379], [1.068, 5.117, 11.655], [7.602, 1.926, 7.013], [0.953, 1.858, 6.34], [9.294, 7.894, 9.906], [5.069, 4.354, 5.822], [8.927, 5.467, 9.74], [4.874, 9.603, 10.4], [5.057, 5.278, 11.729], [2.431, 1.623, 6.949], [10.278, 2.245, 7.394], [1.445, 2.248, 11.051], [8.193, 1.386, 10.6], [3.51, 1.493, 8.141], [5.62, 2.829, 5.502], [5.017, 1.381, 7.608], [8.078, 7.766, 10.994], [6.572, 5.214, 11.189], [8.871, 6.285, 5.844], [3.737, 5.916, 11.091], [1.09, 1.5, 9.66], [7.275, 6.494, 6.185], [8.058, 1.991, 12.026], [-0.005, 10.429, 11.677], [2.263, 4.556, 7.44], [8.531, 4.134, 7.769], [6.759, 0.918, 9.966], [10.399, 9.663, 6.706], [6.222, 5.468, 5.43], [3.064, 0.186, 8.951], [9.874, 9.788, 13.028], [7.186, 9.444, 6.766], [7.122, 6.533, 19.983], [3.729, 10.256, 23.581], [5.042, 6.298, 17.787], [9.049, 6.681, 19.424], [8.965, 2.609, 21.579], [7.225, 7.816, 23.535], [7.231, 10.259, 23.583], [5.476, 3.857, 23.163], [5.572, 2.141, 19.34], [7.228, 1.198, 22.058], [1.949, 6.697, 17.797], [3.93, 10.183, 15.665], [3.726, 2.563, 23.53], [7.779, 7.744, 16.522], [3.731, 6.443, 22.057], [8.978, 0.079, 21.769], [8.649, 3.939, 14.871], [3.725, 5.006, 23.589], [0.399, 6.784, 20.031], [1.971, 2.603, 21.578], [0.231, 5.003, 23.593], [8.973, 7.857, 21.578], [5.48, 0.08, 21.766], [0.749, 4.272, 16.027], [6.092, 3.195, 15.635], [2.178, 2.473, 14.615], [2.082, 7.898, 19.424], [7.391, 1.436, 19.945], [9.66, 2.653, 17.393], [5.48, 9.108, 23.155], [5.474, 2.606, 21.575], [3.196, 5.217, 18.202], [7.226, 5.008, 23.593], [8.852, 2.744, 19.291], [3.743, 4.6, 16.333], [0.221, 2.561, 23.534], [8.975, 3.858, 23.168], [5.477, 7.569, 19.258], [5.48, 5.327, 21.773], [5.278, 0.975, 17.798], [7.228, 6.446, 22.063], [3.621, 6.447, 19.912], [0.815, 3.714, 10.913], [1.982, 9.105, 23.156], [0.232, 6.44, 22.061], [9.28, 4.624, 16.625], [9.223, 4.783, 18.816], [1.987, 7.852, 21.571], [7.22, 2.565, 23.536], [3.735, 7.814, 23.529], [8.979, 5.331, 21.781], [1.878, 2.323, 19.468], [3.728, 1.194, 22.056], [3.148, 1.263, 13.331], [7.06, 3.328, 18.329], [1.087, 9.465, 15.074], [2.56, 6.968, 15.023], [0.236, 7.811, 23.528], [3.926, 8.892, 19.168], [1.98, 5.325, 21.771], [8.979, 9.11, 23.161], [1.515, 9.21, 18.064], [6.749, 8.47, 18.017], [0.229, 10.252, 23.586], [5.841, 4.462, 17.105], [0.768, 2.226, 16.103], [4.608, 3.776, 18.714], [1.976, 0.077, 21.767], [0.227, 1.193, 22.06], [1.977, 3.857, 23.163], [1.968, 1.578, 17.547], [5.481, 7.856, 21.571], [8.942, 9.078, 15.281], [0.711, 1.307, 12.202], [7.419, 4.7, 12.444], [8.977, 5.704, 13.658], [0.808, 7.792, 16.368], [5.586, 1.11, 15.699], [7.173, 0.635, 14.455], [6.355, 8.128, 15.14], [7.452, 5.718, 16.755], [3.64, 1.332, 19.87], [4.909, 1.814, 13.664], [3.35, 10.407, 17.781], [7.201, 2.739, 13.748], [9.436, 7.666, 17.812], [9.632, 6.43, 15.562], [1.734, 4.127, 18.976], [2.352, 4.865, 14.737], [7.371, 9.256, 13.574], [0.07, 1.646, 19.883], [4.143, 8.358, 14.667]]}, "notes_on_the_results": {"known_limit": "Where our DFT code holds a lanthanide's 4f shell in the core, it uses pslibrary's PAW files with an added f projector. That projector was set by agreement with VASP, so a repeat in VASP isn't wholly independent. "}, "run_times": ["melt and quench of 2 cells with the learned potential PET-MAD, 64 runs (164 atoms): 2,026 to 4,630 s each on 4 vCPUs (AMD EPYC, Intel Xeon).", "r²SCAN relaxation in our DFT code, 127 runs (164 atoms): 117 to 1,345 s each on 16 vCPUs (AMD EPYC, Intel Xeon).", "HSE06 single point in our DFT code, 4 runs (164 atoms): 503 to 930 s each on 16 vCPUs (AMD EPYC, Intel Xeon)."]}